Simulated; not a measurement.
{"formula": "Tl2SiS3", "space_group": "P-1", "property": "orbital make-up of the electronic states", "method": {"name": "r²SCAN+rVV10, with Löwdin's projections of the states", "program": "our DFT code", "known_error": "In our tests on 61 crystals, our DFT code and VASP agreed within 0.05 eV on a centre and 1 point on a share nine times in ten, but another choice of orbitals often changes a share by 10 to 60% of itself, and typically moves a centre by 0.1 eV, or by 0.3 for an early metal's d and 0.7 for a metal's p."}, "notes": ["Our DFT code projects the states on free atoms' orbitals, made orthogonal by Löwdin's method, and our own script averages over energy, so counts and shares are approximate.", "A shell's centre is the mean energy of the middle 80% of its filled states, over all its element's atoms, and its marks are the means around their 10% and 90% points. Its count includes its share of the bonds, so a formally empty shell has one too.", "Energies are from the valence-band top, and states are counted down to −17 eV. A shell may have gaps between its marks, so its centre is a mean and needn't be a level. Weight in a distant band can pull a mark far out, and the centre too.", "The shares of the highest filled and the lowest empty state are means over any states that are degenerate with them. Those within 0.3 eV can differ, since a flatter band nearby can outweigh that state.", "The rest of the states lies in shells that aren't named, such as most elements' outer s, or in no orbital, as between the atoms.", "These states are calculated without spin–orbit coupling, which would split Tl 6p.", "The remaining notes are on the crystal's structure and ground state.", "The gap in r²SCAN+rVV10 is typically 20 to 30% too narrow, by our tests.", "With spin–orbit coupling a gap in r²SCAN+rVV10 is usually too narrow, so it needn't be nearer the real one than the gap without."], "caution": "The crystal's structure or ground state is in some doubt; see the notes after the results.", "structure": {"cell": {"a": 6.549, "b": 6.681, "c": 8.328, "alpha": 68.2, "beta": 90.86, "gamma": 68.52}, "sites": [["Tl", "2i", 0.0592, 0.1115, 0.1713], ["Tl", "2i", 0.3112, 0.2574, 0.6098], ["Si", "2i", 0.4538, 0.4318, 0.1789], ["S", "2i", 0.1277, 0.5076, 0.2269], ["S", "2i", 0.2996, 0.7474, 0.5977], ["S", "2i", 0.479, 0.7511, 0.9962]], "relaxed_in": "r²SCAN+rVV10", "starting_structure": "a calculated one from the Materials Project"}, "values": {"filled_shells": {"Tl 6s": {"electrons_per_atom": 1.9, "centre_eV": -3.96, "lower_mark_eV": -5.8, "upper_mark_eV": -0.7}, "Tl 6p": {"electrons_per_atom": 0.9, "centre_eV": null, "lower_mark_eV": null, "upper_mark_eV": -0.8}, "Si 3p": {"electrons_per_atom": 2.2, "centre_eV": null, "lower_mark_eV": null, "upper_mark_eV": -2.7}, "S 3p": {"electrons_per_atom": 4.6, "centre_eV": -2.42, "lower_mark_eV": -5.8, "upper_mark_eV": -0.6}}, "shares_within_0.3_eV_of_the_valence_band_top_percent": {"S 3p": 68, "Tl 6s": 23, "Tl 6p": 5, "Si 3p": 1, "the rest": 3}, "shares_within_0.3_eV_of_the_conduction_band_bottom_percent": {"Tl 6p": 59, "S 3p": 12, "Si 3p": 8, "Tl 6s": 1, "the rest": 20}, "shares_of_the_highest_filled_state_percent": {"S 3p": 68, "Tl 6s": 24, "Tl 6p": 5, "Si 3p": 1, "the rest": 3}, "shares_of_the_lowest_empty_state_percent": {"Tl 6p": 58, "S 3p": 13, "Si 3p": 5, "Tl 6s": 1, "the rest": 23}}, "ground_state": {"method": "r²SCAN+rVV10", "program": "our DFT code", "energy_above_hull_meV_per_atom": 0, "magnetic_order": "none"}, "notes_on_the_results": {"notes": ["Part of Tl 6p lies far down, among the s bands, which pull its lower mark down to −12.9 eV, and can pull its centre too, which comes out at −3.88 eV, so neither is given as a value.", "Part of Si 3p lies far down, among the s bands, which pull its lower mark down to −13.0 eV, and can pull its centre too, which comes out at −6.88 eV, so neither is given as a value.", "The remaining notes are on the crystal's structure and ground state.", "Learned potentials relaxed some other structures of this formula and put them higher, and DFT didn't calculate them, so one may still be lower."]}, "run_times": {"this_property": ["Our DFT code, r²SCAN+rVV10 single point with density of states (12 atoms, 80 k-points, 720-point k-mesh for the density of states): 40 s on 16 vCPUs (AMD EPYC)."]}}